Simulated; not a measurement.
{"formula": "Ag4Au2In", "space_group": "C2/m", "property": "orbital make-up of the electronic states", "method": {"name": "r²SCAN, with Löwdin's projections of the states", "program": "our DFT code", "known_error": "In our tests on 61 crystals, our DFT code and VASP agreed within 0.05 eV on a centre and 1 point on a share nine times in ten, but another choice of orbitals often changes a share by 10 to 60% of itself, and typically moves a centre by 0.1 eV, or by 0.3 for an early metal's d and 0.7 for a metal's p."}, "notes": ["Our DFT code projects the states on free atoms' orbitals, made orthogonal by Löwdin's method, and our own script averages over energy, so counts and shares are approximate.", "A shell's centre is the mean energy of the middle 80% of its filled states, over all its element's atoms, and its marks are the means around their 10% and 90% points. Its count includes its share of the bonds, so a formally empty shell has one too.", "Energies are from the Fermi level, and states are counted down to −12 eV, or −17 for In 5s and In 5p. A shell may have gaps between its marks, so its centre is a mean and needn't be a level. Weight in a distant band can pull a mark far out, and the centre too.", "Densities of states are of both spins, and are converged to about 5%, except beside narrow peaks and in dips. Those at the Fermi level are averaged over about 0.1 eV, so beside a steep edge they take in its tail.", "These states are calculated without spin–orbit coupling, which would split Au 5d and In 5p."], "caution": "Some of these results are doubtful; see the notes after them.", "values": {"filled_shells": {"Ag 4d": {"electrons_per_atom": 9.9, "centre_eV": -4.71, "lower_mark_eV": -6.1, "upper_mark_eV": -3.3}, "Au 5d": {"electrons_per_atom": 9.7, "centre_eV": -4.41, "lower_mark_eV": -6.1, "upper_mark_eV": -3.0}, "In 5s": {"electrons_per_atom": 1.5, "centre_eV": -5.58, "lower_mark_eV": -8.0, "upper_mark_eV": -1.2}, "In 5p": {"electrons_per_atom": 2.3, "centre_eV": -3.21, "lower_mark_eV": -6.3, "upper_mark_eV": -0.4}}, "states_at_the_fermi_level_per_eV_per_atom": 0.31, "mean_states_per_eV_per_atom_in_ranges_from_the_fermi_level": {"−1.5 to 0 eV": 0.27, "−0.3 to 0 eV": 0.3, "0 to 0.3 eV": 0.32, "0 to 1.5 eV": 0.28}, "shares_at_the_fermi_level_percent": {"In 5p": 31, "Ag 4d": 9, "Au 5d": 7, "In 5s": 5, "the rest": 49}, "states_at_the_fermi_level_per_eV_per_atom_of_its_element": {"Ag 4d": 0.047, "Au 5d": 0.072, "In 5s": 0.11, "In 5p": 0.66}}, "structure": {"cell": {"a": 6.624, "b": 8.952, "c": 4.6, "beta": 93.27}, "sites": [["Ag", "8j", 0.1341, 0.2817, 0.7513], ["Au", "4i", 0.3331, 0, 0.6923], ["In", "2a", 0, 0, 0]], "relaxed_in": "r²SCAN", "starting_structure": "a calculated one from the Alexandria database"}, "ground_state": {"method": "r²SCAN", "program": "our DFT code", "energy_above_hull_meV_per_atom": 97, "magnetic_order": "none"}, "notes_on_the_results": {"notes": ["Within 1.5 eV of the Fermi level the density of states, per eV and atom and averaged over about 0.1 eV, is highest (0.33) at +0.10 eV. Within 1.5 eV of the Fermi level it is lowest (0.24) at +1.35 eV.", "The rest of the states lies in shells that aren't named, such as most elements' outer s, or in no orbital, as between the atoms. At the Fermi level it is so large that the named shells are a poor description. Most metals' empty p shells aren't projected on, so their neighbours' counts and shares take in part of that weight."]}, "run_times": {"this_property": ["Our DFT code, r²SCAN single point with density of states (7 atoms, 392 k-points, 2,366-point k-mesh for the density of states): 24 s on 16 vCPUs (AMD EPYC)."]}}